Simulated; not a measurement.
{"formula": "Cu2WS4", "space_group": "I-42m", "property": "surface energy and band edges", "of": {"face": "(0 0 1)", "termination": "2 S, with Cu2W at 1.29 Å beneath it as cut"}, "method": {"name": "r²SCAN+rVV10 on a slab, with HSE06 for the band edges that are marked so", "program": "dft", "known_error": "In our tests on ten faces, ionisation energies were on average 0.4 eV off in HSE06 and 0.8 in r²SCAN, and up to 1.1 and 1.7 too low (MgO), and seven faces' affinities 0.3 and 0.4 eV off on average, and up to 0.9 and 1.2; the surface energy is untested."}, "notes": ["Layers, chains or molecules can stay where the learned potential left them, with forces under the limit, so the outer atoms' moves are unsure.", "The cut breaks no bond between nearest neighbours.", "The slab is bare and stoichiometric. A learned potential (PET-OMat) chose its cut and starting positions, from which r²SCAN+rVV10 relaxed it, with its middle held. A reconstruction may have been missed.", "The values leave out spin–orbit coupling.", "The remaining notes are on the crystal's structure and ground state.", "r²SCAN+rVV10 puts Cu's and Ag's filled d levels too high, so such a compound's gap is typically 0.6 to 1.1 eV too narrow, and can close."], "structure": {"cell": {"a": 5.393, "c": 10.119}, "sites": [["Cu", "4c", 0, 0.5, 0], ["W", "2a", 0, 0, 0], ["S", "8i", 0.239, 0.239, 0.1274]], "relaxed_in": "r²SCAN+rVV10", "starting_structure": "a measured one from the Crystallography Open Database", "slab": {"atoms": 28, "thickness_A": 20.2, "surface_cell": {"a": 5.39, "b": 5.39, "gamma": 90.0}}}, "values": {"surface_energy_J_per_m2": 0.17, "cleavage_energy_meV_per_A2": 20.8, "ionisation_energy_eV": 5.85, "electron_affinity_eV": 4.23, "ionisation_energy_hse06_eV": 6.31, "electron_affinity_hse06_eV": 3.97, "gap_at_face_eV": 1.61, "tensile_surface_stress_averaged_over_directions_N_per_m": 0.1, "outer_atoms_move_out_from_slab_middle_A": {"S": 0.02}}, "ground_state": {"method": "r²SCAN+rVV10", "program": "dft", "energy_above_hull_meV_per_atom": 39, "magnetic_order": "none"}, "run_times": {"this_property": ["The learned potential PET-OMat, first guess at the structure, which DFT may not use (7 atoms): 8 s on 4 vCPUs (AMD EPYC).", "The learned potential PET-OMat, screening and relaxations of candidate slabs (at most 128 atoms, 12 faces): 4.4 min on 16 vCPUs (AMD EPYC).", "r²SCAN+rVV10 relaxation in a fixed cell, 2 runs (9 k-points, cell with vacuum): 10 s (21 atoms, 4 steps) and 11 s (28 atoms, 2 steps) on 16 vCPUs (AMD EPYC).", "r²SCAN+rVV10 single point, 4 runs: from 7 s (7 atoms, 80 k-points) to 24 s (28 atoms, 16 k-points, cell with vacuum) on 4 vCPUs (AMD EPYC), summing to 56 s.", "r²SCAN+rVV10 single point with band energies (28 atoms, 16 k-points, bands at 17 k-points, cell with vacuum): 19 s on 16 vCPUs (AMD EPYC).", "r²SCAN+rVV10 single point with band energies (7 atoms, 75 k-points, bands at 1 k-point): 6 s on 4 vCPUs (AMD EPYC).", "HSE06 single point with band energies (7 atoms, 75 k-points, bands at 5 k-points): 18 s on 16 vCPUs (AMD EPYC).", "HSE06 single point (21 atoms, 9 k-points, cell with vacuum): 21 s on 16 vCPUs (AMD EPYC).", "Together these used 96 vCPU-minutes."]}}